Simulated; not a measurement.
{"formula": "MgNiCoO4", "space_group": "Imma", "property": "relaxed structure and formation energy", "method": {"name": "r²SCAN+U (U = 2.4 eV on Ni and 2.3 eV on Co)", "program": "dft", "known_error": "On oxides and halides with a U in our tests, it missed measured formation enthalpies by 0.03 eV per atom and volumes by 1% on average. Its competing phases and elements may have used any of our builds. Put on one zero, their energies agreed within 0.13 meV per atom in nine of ten, but about one magnetic run in fifty ended in another state."}, "notes": ["A learned potential took the relaxation's first steps, and DFT finished it. No distortion of lower symmetry was looked for, except any that an order of spins or orbitals brings, so the crystal may be unstable against one.", "The hull is built from a list of measured and predicted phases of these elements, in the same method. Most of those were relaxed by a learned potential and then loosely by DFT, which in a few left the potential's cell as it was.", "The energies of the metals with a U, and of O₂, F₂ and Cl₂, each have a shift that is fitted to measured formation enthalpies.", "A label such as O1 counts that element's sites, in the structure's order.", "The formation energy is relative to hcp Mg, Ni's fitted energy, Co's fitted energy and O₂'s fitted energy.", "Our list of phases has no other structure of this formula, so none was compared.", "r²SCAN+U can choose the wrong magnetic order, or give one to a crystal that really has none."], "caution": "Some of these results are doubtful; see the notes after them.", "values": {"formation_energy_eV_per_atom": -1.662, "energy_above_hull_meV_per_atom": 28, "band_gap_eV": 0.0, "states_at_fermi_level_per_eV_per_atom": 0.07, "unenhanced_sommerfeld_coefficient_mJ_per_K2_per_mol_of_atoms": 0.17, "density_g_per_cm3": 5.04, "volume_Å3_per_atom": 9.69, "magnetic_order": "ferromagnetic", "kind_of_order_is_decided_in_this_method": true, "net_moment_μB_per_formula_unit": 1.0, "dimensions_of_bonding": 3, "is_polar": false, "nearest_neighbours_Å": {"Co–O": 1.91, "Ni–O": 1.91, "Mg–O": 1.93}, "neighbours": {"Mg": "4 O (2 at 1.93 and 2 at 1.97 Å) [MgO₄ tetrahedron]", "Ni": "6 O (4 at 1.91 and 2 at 2.07 Å) [NiO₆ octahedron, angles 81 to 99°]", "Co": "6 O at 1.91 Å [CoO₆ octahedron, angles 83 to 97°]", "O1": "2 Co at 1.91 Å, 1 Mg at 1.93 Å and 1 Ni at 2.07 Å", "O2": "1 Co at 1.91 Å, 2 Ni at 1.91 Å and 1 Mg at 1.97 Å"}, "shortest_distances_of_other_pairs_Å": {"Ni–Ni": 2.85, "Co–Co": 2.85, "Ni–Co": 2.9, "Mg–Ni": 3.34, "Mg–Co": 3.37, "Mg–Mg": 3.47}, "lowest_mixture_of_other_formulas": [{"formula": "MgCo2O4", "space_group": "Fd-3m", "share_of_atoms": 0.5, "formation_energy_eV_per_atom": -1.78, "structure_is_from": "the Materials Project"}, {"formula": "Mg4Ni3O8", "space_group": "I4/mmm", "share_of_atoms": 0.268, "formation_energy_eV_per_atom": -2.152, "structure_is_from": "our own calculations"}, {"formula": "Ni7O8", "space_group": "Fm-3m", "share_of_atoms": 0.191, "formation_energy_eV_per_atom": -1.166, "structure_is_from": "our own calculations"}, {"formula": "O2", "share_of_atoms": 0.041}], "energy_above_that_mixture_meV_per_atom": 28}, "structure": {"cell": {"a": 5.706, "b": 5.692, "c": 8.359}, "sites": [["Mg", "4e", 0, 0.25, 0.6187], ["Ni", "4a", 0, 0, 0], ["Co", "4c", 0.25, 0.25, 0.25], ["O", "8h", 0, 0.0264, 0.2476], ["O", "8i", 0.2221, 0.25, 0.022]], "relaxed_in": "r²SCAN+U (U = 2.4 eV on Ni and 2.3 eV on Co)", "before_relaxation": {"source": "a calculated one from the Alexandria database", "space_group": "Imma", "cell": {"a": 5.778, "b": 5.797, "c": 8.399}, "sites": [["Mg", "4e", 0, 0.25, 0.6182], ["Ni", "4a", 0, 0, 0], ["Co", "4c", 0.25, 0.25, 0.25], ["O", "8h", 0, 0.0289, 0.2471], ["O", "8i", 0.2272, 0.25, 0.0236]]}}, "notes_on_the_results": {"notes": ["The states at the Fermi level are averaged over about 0.1 eV. Its bands overlap so little that this average may be what gives it most of them, so they and the Sommerfeld coefficient are only rough.", "Through its 4 O, Mg shares corners with 6 Ni and 6 Co. Through its 6 O, Ni shares edges with 2 Ni and 4 Co, and corners with 6 Mg. Through its 6 O, Co shares edges with 4 Ni and 2 Co, and corners with 6 Mg.", "Occupations of the d shells' natural orbitals, out of 1 for each spin, with U = 2.3 eV on Co and 2.4 eV on Ni: Ni, majority 1.00 × 3, 0.99, 0.63 and minority 1.00 × 3, 0.31, 0.24; Co, majority 0.99 × 3, 0.34, 0.32 and minority 0.99, 0.98 × 2, 0.33, 0.32.", "The electrons with a U may settle in several states, and this is the lowest that a search found in this cell.", "It has no gap, as the valence and conduction bands overlap, by at least 0.09 eV.", "The crystal comes out as a metal with its U, which suits insulators: a U favours moments, and an order of charges or orbitals that would open a gap can be missed."]}, "run_times": {"relaxation_and_ground_state": ["The learned potential PET-OMat, first guess at the structure, which DFT may not use (14 atoms): 12 s on 4 vCPUs (AMD EPYC).", "r²SCAN+U single point, 12 runs (14 atoms): from 10 s (48 k-points, spin-polarised, light settings) to 90 s (200 k-points, spin-polarised, light settings) on 4 vCPUs (AMD EPYC), summing to 5.6 min.", "r²SCAN+U single point, 16 runs (spin-polarised): from 18 s (14 atoms, 200 k-points, light settings) to 2.5 min (28 atoms, 108 k-points, light settings) on 16 vCPUs (AMD EPYC), summing to 11 min.", "r²SCAN+U search for the lowest filling of the orbitals, 3 runs (14 atoms, 16 k-points, spin-polarised, light settings): 14 s to 4.6 min each on 4 vCPUs (AMD EPYC), summing to 9.2 min.", "r²SCAN+U relaxation, 7 runs (spin-polarised): from 22 s (14 atoms, 294 k-points, 2 steps) to 7.0 min (28 atoms, 160 k-points, 14 steps) on 16 vCPUs (AMD EPYC), summing to 16 min.", "r²SCAN+U single point (14 atoms, 200 k-points, spin-polarised, light settings): 2.3 min on 4 vCPUs (AMD EPYC).", "r²SCAN+U single point with band energies, 6 runs (14 atoms, 9×9×9 k-mesh, spin-polarised): from 17 s (bands at 20 k-points) to 37 s (bands at 436 k-points) on 16 vCPUs (AMD EPYC), summing to 2.5 min.", "Together these used 9.1 vCPU-hours."]}}